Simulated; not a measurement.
{"formula": "Pd5Cu5Ag2", "space_group": "P-1", "property": "plasma frequency and Fermi velocity", "method": {"name": "r²SCAN", "program": "The DFT code and BoltzTraP2 26.3.1", "known_error": "In our tests on 28 metals, its plasma frequencies missed the measured ones by 13% in the median and were mostly too high, most of all in the magnets Fe and FeSn, at 1.7 and 2.6 times the measured."}, "notes": ["BoltzTraP2 interpolated the bands from 14821 irreducible k-points. The sums over the Fermi surface are at 300 K, without spin–orbit coupling. The plasma frequency is Drude's, unscreened. All electrons are taken to have one mean free path λ, which isn't calculated. Correlations that make electrons heavier are left out."], "values": {"plasma_frequency_eV": 5.67, "rms_fermi_velocity_1e5_m_per_s": 7.43, "resistivity_times_mean_free_path_1e-16_ohm_m2": 11.7, "lowest_plasma_frequency_eV": 5.26, "highest_plasma_frequency_eV": 5.87, "resistivity_times_mean_free_path_along_best_axis_1e-16_ohm_m2": 10.9, "resistivity_times_mean_free_path_along_worst_axis_1e-16_ohm_m2": 13.2}, "structure": {"cell": {"a": 4.6, "b": 4.724, "c": 8.926, "alpha": 80.72, "beta": 87.75, "gamma": 61.17}, "sites": [["Pd", "1a", 0, 0, 0], ["Pd", "2i", 0.0018, 0.7296, 0.7533], ["Pd", "2i", 0.3355, 0.8228, 0.4994], ["Cu", "1g", 0, 0.5, 0.5], ["Cu", "2i", 0.3292, 0.349, 0.0018], ["Cu", "2i", 0.3362, 0.5871, 0.2466], ["Ag", "2i", 0.3345, 0.0791, 0.7542]], "relaxed_in": "r²SCAN", "starting_structure": "a calculated one from the Alexandria database"}, "ground_state": {"method": "r²SCAN", "program": "dft", "energy_above_hull_meV_per_atom": 62, "magnetic_order": "none"}, "notes_on_the_results": {"notes": ["The plasma frequency is 5.87 eV at 20° from the normal to the ac plane, 5.86 at 20° from a and 5.26 at 9° from c, with a root mean square of 5.67. On their own k-mesh, these sums have 0.31 states per eV and atom at the Fermi level.", "The resistivity times λ is 10.9 × 10⁻¹⁶ Ω m² at 3° from the normal to the ac plane, 11.4 at 14° from a and 13.2 at 17° from c, with a harmonic mean of 11.7."]}, "run_times": {"this_property": ["r²SCAN single point with band energies, 36 runs (12 atoms, 324 k-points): from 24 s (bands at 720 k-points) to 1.7 min (bands at 741 k-points) on 16 vCPUs, summing to 25 min.", "BoltzTraP2, band interpolation and Boltzmann transport, 3 runs (12 atoms, 8 bands): from 10 s (242 irreducible k-points) to 22 s (1,711 irreducible k-points) on 4 vCPUs (AMD EPYC), summing to 43 s.", "BoltzTraP2, band interpolation and Boltzmann transport, 2 runs (12 atoms, 8 bands): 57 s (5,042 irreducible k-points) and 11 min (14,821 irreducible k-points) on 32 vCPUs.", "Together these used 13 vCPU-hours."]}}